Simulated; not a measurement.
{"formula": "Sr2Ag3GaSn4", "space_group": "P-4m2", "property": "optical response and colour of a metal", "method": {"name": "r²SCAN", "program": "dft", "known_error": "In our tests on 21 metals, its reflectance near 633 nm missed the measured one by 4 percentage points in the median, but by 19 to 28 in copper, TiN and AuAl₂, and in an earlier test by 38 in VN."}, "notes": ["The spectrum is that of independent particles, without local fields or spin–orbit coupling. The free electrons' damping isn't calculated, but taken as 0.1 eV. The transitions between bands are smeared by 0.1 eV, and their lifetimes, which would smooth peaks and dips, are left out.", "A reflectance is a flat surface's at normal incidence, and the colour is that of its mirror reflection in daylight. They and ε are means over polarisations. The film is free-standing and has that mean ε, and the sunlight is AM1.5G. The sphere is far smaller than the wavelength, and a value for a range is a mean over photon energy. The dip is the lowest clear local minimum from 390 to 750 nm, and its place is only rough.", "r²SCAN puts the filled d bands of Ag too high, so any transitions from them begin too low, in a true metal by some tenths of an eV.", "The lowest plasmon is taken as the first energy at which ε₁ rises through zero with an ε₂ under 2, or under 5 if that zero is sharp. The strongest peak of energy loss can lie far higher. Over 8 eV ε₁ often grazes zero, so the plasmon can be many eV wide, and another zero could have counted. Its energy hasn't been tested against measurement.", "The remaining notes are on the crystal's structure and ground state.", "r²SCAN puts grey tin, the reference for Sn, about 0.1 eV per atom too far below white tin, the metal (against the real difference in Mehl et al., arXiv:2010.07168). So a metal's formation energy can be about 0.1 eV too high for each Sn atom, as our fit to measured intermetallics also finds, with a wide scatter. That changes its energy above the hull only where elemental Sn is a competing phase."], "structure": {"cell": {"a": 4.571, "c": 12.126}, "sites": [["Sr", "2g", 0, 0.5, 0.2482], ["Ag", "1a", 0, 0, 0], ["Ag", "2g", 0, 0.5, 0.6424], ["Ga", "1b", 0.5, 0.5, 0], ["Sn", "1c", 0.5, 0.5, 0.5], ["Sn", "1d", 0, 0, 0.5], ["Sn", "2g", 0, 0.5, 0.8657]], "relaxed_in": "r²SCAN", "starting_structure": "a calculated one from the Alexandria database"}, "values": {"unscreened_plasma_energy_of_free_electrons_eV": 4.55, "least_unscreened_plasma_energy_over_polarisations_eV": 1.77, "polarisation_of_plasmon_and_onset": "across c", "lowest_plasmon_eV": 11.89, "interband_onset_eV": null, "reflectance_percent": {"450 nm": 51, "550 nm": 56, "633 nm": 54, "650 nm": 54}, "permittivity_at_633_nm": {"ε1": 0.99, "ε2": 20}, "dip_in_reflectance": {"wavelength_nm": 450, "reflectance_percent": 51}, "interband_ε2": {"0.5 eV": 38, "0.75 eV": 26, "1 eV": 19, "1.25 eV": 14, "1.5 eV": 19, "2 eV": 20, "3 eV": 15, "5 eV": 4.7}, "colour_CIELAB": {"L*": 79, "a*": -1, "b*": 4, "C*": 4}, "sunlight_absorbed_by_an_opaque_piece_percent": 42, "daylight_through_a_10_nm_film_percent": 25, "width_of_hyperbolic_range_eV": 0.0, "absorption_of_a_small_sphere_in_water_um2_per_um3": {"400 to 700 nm": 16, "700 to 1350 nm": 5.8}, "mean_interband_ε2_from_800_to_2500_nm": 21}, "ground_state": {"method": "r²SCAN", "program": "dft", "energy_above_hull_meV_per_atom": 12, "magnetic_order": "none"}, "notes_on_the_results": {"notes": ["The free electrons' plasma energy is 4.55 eV (5.4 across c and 1.8 along c). The plasmon is given for light polarised across c, where the crystal conducts best. With the transitions between bands, the lowest plasmon lies at 11.89 eV, where that polarisation's ε₁ rises through zero and ε₂, with the free electrons' part, is 0.57.", "Up to 8 eV, the mean ε₂ of the transitions between bands has a local peak of 20 at 1.7 eV. For light polarised across c, the ε₂ of the transitions between bands is already over 1 at 0.3 eV, the lowest energy that is looked at, so no onset is given. A clear window, in which it stays under 1 just above the plasmon, is looked for only where the plasmon lies under 5 eV.", "At 633 nm, by axis, ε is −3.3 + 18i across c and 9.6 + 22i along c. Depending on the polarisation, it reflects 56% across c and 51% along c, a contrast of 5 points.", "The absorption of a small sphere of it in water has no strong, clear peak between 0.5 and 5 eV, but rises to 117 μm² per μm³ by 5 eV. The sphere's plasmon needs ε₁ near −3.5 and a small ε₂.", "From 0.52 eV to 2.80 eV, ε₁ is negative for one polarisation and positive for another, and that is the widest of several such stretches. But to count as hyperbolic it has to be larger in size than ε₂ in both, and no such range is 0.05 eV wide. Within that stretch it comes nearest at 1.20 eV, where ε is −13 + 15i across c and 13 + 15i along c."]}, "run_times": {"this_property": ["r²SCAN single point with independent-particle optics (10 atoms, 256 k-points, 128-point k-mesh for the optics, 155 bands, k·p interpolation between the k-points): 1.9 min on 4 vCPUs (AMD EPYC)."]}}